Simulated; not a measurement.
{"formula": "TlCl", "space_group": "Pm-3m", "property": "a first look at the phonon spectrum and its stability", "method": {"name": "harmonic phonons in a learned potential, starting from the crystal as relaxed in r²SCAN+rVV10", "program": "the learned potential PET-OMat", "settings": {"potential": "PET-OMat"}, "run_in": "PET-OMat", "by_quantity": ["highest phonon at Γ without LO–TO splitting: PET-OMat, harmonic, on a structure that the potential relaxed and DFT didn't; too near zero to be told from an imaginary frequency"], "in_general": "The potential, and not DFT, relaxes the crystal. Force constants come from moving each atom in a supercell. A potential has no electric fields or spins, so the LO–TO splitting is missing. In PET-MAD, 14 of 217 non-magnetic crystals known at room temperature have imaginary modes, and nine in ten of the stable ones' entropies lie within 8% of measured ones (CRC Handbook; Robie and Hemingway, 1995). The potential gives the forces, and no DFT is run. Our own scripts relax the crystal, and find the force constants and frequencies at the calculated wavevectors. phonopy interpolates, and the scripts sum over its modes."}, "notes": ["Dispersion: every mode's frequency in cm⁻¹ along three lines from Γ, in the reciprocal axes of the conventional cell, up to the wave that doubles the primitive cell. A point with * is interpolated."], "caution": "Some of these results are doubtful; see the notes after them.", "structure": {"cell": {"a": 3.794}, "sites": [["Tl", "1a", 0, 0, 0], ["Cl", "1b", 0.5, 0.5, 0.5]], "relaxed_in": "r²SCAN+rVV10", "starting_structure": "a measured one from the Crystallography Open Database"}, "values": {"has_no_imaginary_phonon_by_a_learned_potential": false, "lowest_optical_phonon_at_Γ_(negative_if_imaginary)_by_a_learned_potential_in_cm⁻¹": 17, "highest_phonon_at_Γ_without_the_LO_shift_by_a_learned_potential_in_cm⁻¹": 17, "lowest_phonon_among_the_waves_that_double_the_cell_(negative_if_imaginary)_by_a_learned_potential_in_cm⁻¹": -17, "most_imaginary_phonon_(negative_or_0_if_there_is_none)_by_a_learned_potential_in_cm⁻¹": -17, "top_of_the_phonon_spectrum_by_a_learned_potential_in_cm⁻¹": 157, "mean_phonon_frequency_by_a_learned_potential_in_cm⁻¹": null, "ratio_of_the_lowest_phonon_gap's_upper_edge_to_its_lower_(1_if_there_is_no_gap)_by_a_learned_potential": null, "zero-point_energy_by_a_learned_potential_in_meV_per_atom": null, "vibrational_entropy_at_298_K_by_a_learned_potential_in_J/(K·mol_of_atoms)": null, "harmonic_heat_capacity_at_298_K_by_a_learned_potential_in_J/(K·mol_of_atoms)": null}, "notes_on_the_results": {"notes": ["Harmonic phonons in the learned potential PET-OMat, which learned PBE, from moving each atom in a supercell at least 22 Å across. The potential itself relaxed the crystal, to 29.61 Å³ per atom (8% more than in r²SCAN+rVV10), and every value here is for that structure, which DFT didn't relax. The potential has no electric fields, so a polar insulator's LO–TO splitting is missing, and the top of its spectrum may be too low.", "Structure as PET-OMat, and not DFT, relaxed it: {\"group\": \"Pm-3m\", \"cell\": {\"a\": 3.898}, \"sites\": [[\"Tl\", \"1a\", 0, 0, 0], [\"Cl\", \"1b\", 0.5, 0.5, 0.5]]} Neighbours: Tl has 8 Cl at 3.38 Å [TlCl₈ cube]. Cl has 8 Tl at 3.38 Å. The shortest Tl–Tl distance is 3.90 Å.", "Stability: there are imaginary modes at 5 of the 14 wavevectors that were calculated. The lowest mode is 17i cm⁻¹ at M. It has 100% of its kinetic energy on Tl. Tl moves furthest. So in this potential the crystal would distort at 0 K. A potential can invent such a mode, and only DFT can settle it.", "At Γ the optical modes are at 17 (×3) cm⁻¹. The whole spectrum's top is 157 cm⁻¹.", "On the zone's boundary, where a wave doubles the cell, the lowest mode at each point is 17i cm⁻¹ at M, 9i cm⁻¹ at X and 38 cm⁻¹ at R.", "The following don't count as values, since they need every mode to be real. With every imaginary mode, which is 6.6% of all, taken as a real one of the same size, the sums over the zone give a mean frequency of 58 cm⁻¹, a zero-point energy of 10.8 meV per atom, and at 298 K an entropy of 63.5 and a heat capacity of 24.7 J/(K·mol of atoms).", "Along (ζ, 0, 0), ζ = 0: 0 (×3), 17 (×3); ζ = 1/8*: 7 (×2), 25, 36 (×2), 100; ζ = 1/4: 4i (×2), 46, 49 (×2), 150; ζ = 3/8*: 12i (×2), 59 (×2), 61, 156; ζ = 1/2: 9i (×2), 66 (×3), 152.", "Along (ζ, ζ, 0), ζ = 0: as above; ζ = 1/8*: 8, 17, 30, 39, 45, 126; ζ = 1/4: 10i, 29, 47, 52, 60, 131; ζ = 3/8*: 16i, 38, 46, 47, 74, 102; ζ = 1/2: 17i, 41 (×2), 41, 78 (×2).", "Along (ζ, ζ, ζ), ζ = 0: as above; ζ = 1/8: 16 (×2), 33, 45 (×2), 139; ζ = 1/4: 28 (×2), 40, 81 (×2), 110; ζ = 3/8: 36 (×2), 38, 98, 108 (×2); ζ = 1/2: 38 (×3), 118 (×3)."], "on_the_method": {"caveats": ["Stability: there are imaginary modes at 5 of the 14 wavevectors that were calculated.", "The following don't count as values, since they need every mode to be real. With every imaginary mode, which is 6.6% of all, taken as a real one of the same size, the sums over the zone give a mean frequency of 58 cm⁻¹, a zero-point energy of 10.8 meV per atom, and at 298 K an entropy of 63.5 and a heat capacity of 24.7 J/(K·mol of atoms)."]}}, "run_times": {"this_calculation": ["The learned potential PET-OMat, relaxation, and finite-displacement phonons in a supercell (256 atoms, 12 displacements): 15 s on 4 vCPUs (AMD EPYC).", "phonopy, phonon spectrum and thermal properties from given force constants (2 atoms): 2 s on 4 vCPUs (AMD EPYC).", "phonopy, phonon dispersion from given force constants (2 atoms): 2 s on 4 vCPUs (AMD EPYC).", "Together these used 76 vCPU-seconds."]}}